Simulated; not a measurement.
{"formula": "Na2AsI5", "space_group": "Cm", "property": "orbital make-up of the electronic states", "method": {"name": "r²SCAN+rVV10, with Löwdin's projections of the states", "program": "our DFT code", "known_error": "In our tests on 61 crystals, our DFT code and VASP agreed within 0.05 eV on a centre and 1 point on a share nine times in ten, but another choice of orbitals often changes a share by 10 to 60% of itself, and typically moves a centre by 0.1 eV, or by 0.3 for an early metal's d and 0.7 for a metal's p."}, "notes": ["Our DFT code projects the states on free atoms' orbitals, made orthogonal by Löwdin's method, and our own script averages over energy, so counts and shares are approximate.", "A shell's centre is the mean energy of the middle 80% of its filled states, over all its element's atoms, and its marks are the means around their 10% and 90% points. Its count includes its share of the bonds, so a formally empty shell has one too.", "Energies are from the valence-band top, and states are counted down to −17 eV. A shell may have gaps between its marks, so its centre is a mean and needn't be a level. Weight in a distant band can pull a mark far out, and the centre too.", "The shares of the highest filled and the lowest empty state are means over any states that are degenerate with them. Those within 0.3 eV can differ, since a flatter band nearby can outweigh that state.", "The rest of the states lies in shells that aren't named, such as most elements' outer s, or in no orbital, as between the atoms. Most metals' empty p shells aren't projected on, so their neighbours' counts and shares take in part of that weight.", "These states are calculated without spin–orbit coupling, which would split I 5p.", "The remaining notes are on the crystal's structure and ground state.", "The gap of a halide in r²SCAN+rVV10 is typically 25 to 35% too narrow, by our tests.", "With spin–orbit coupling a gap in r²SCAN+rVV10 is usually too narrow, so it needn't be nearer the real one than the gap without."], "caution": "The crystal's structure or ground state is in some doubt; see the notes after the results.", "structure": {"cell": {"a": 11.501, "b": 10.224, "c": 6.168, "beta": 120.75}, "sites": [["Na", "4b", 0, 0.215, 0], ["As", "2a", 0.207, 0, 0.6158], ["I", "2a", 0.2226, 0, 1.0609], ["I", "2a", 0.4945, 0, 0.8335], ["I", "2a", 0.9188, 0, 0.2786], ["I", "4b", 0.2012, 0.28, 0.5695]], "relaxed_in": "r²SCAN+rVV10", "starting_structure": "a calculated one from the Alexandria database"}, "values": {"filled_shells": {"As 4s": {"electrons_per_atom": 2.0, "centre_eV": -10.14, "lower_mark_eV": -13.3, "upper_mark_eV": -2.6}, "As 4p": {"electrons_per_atom": 2.7, "centre_eV": null, "lower_mark_eV": null, "upper_mark_eV": -2.3}, "I 5p": {"electrons_per_atom": 5.3, "centre_eV": -1.36, "lower_mark_eV": -3.3, "upper_mark_eV": -0.3}}, "shares_within_0.3_eV_of_the_valence_band_top_percent": {"I 5p": 93, "As 4s": 5, "As 4p": 1, "the rest": 1}, "shares_within_0.3_eV_of_the_conduction_band_bottom_percent": {"As 4p": 54, "I 5p": 37, "As 4s": 1, "the rest": 8}, "shares_of_the_highest_filled_state_percent": {"I 5p": 87, "As 4s": 11, "As 4p": 1, "the rest": 1}, "shares_of_the_lowest_empty_state_percent": {"As 4p": 53, "I 5p": 37, "As 4s": 1, "the rest": 9}}, "ground_state": {"method": "r²SCAN+rVV10", "program": "our DFT code", "energy_above_hull_meV_per_atom": 98, "magnetic_order": "none"}, "notes_on_the_results": {"notes": ["Part of As 4p lies far down, among the s bands, which pull its lower mark down to −9.4 eV, and can pull its centre too, which comes out at −3.88 eV, so neither is given as a value.", "The remaining notes are on the crystal's structure and ground state.", "The crystal's relaxation moved far from the starting structure.", "Started from a learned potential's guess instead, DFT relaxes the crystal into another form, with space group Cm and 38.28 Å³ per atom, which is 6 meV per atom lower, and which the energy above the hull doesn't count."]}, "run_times": {"this_property": ["Our DFT code, r²SCAN+rVV10 single point with density of states (8 atoms, 80 k-points, 704-point k-mesh for the density of states): 80 s on 16 vCPUs (Intel Xeon)."]}}